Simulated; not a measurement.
{"formula": "NaLa3GeS7", "space_group": "P6_3", "property": "relaxed structure and formation energy", "method": {"name": "r²SCAN", "program": "dft", "known_error": "On compounds other than oxides and halides in our tests, it missed measured formation enthalpies by 0.06 eV per atom and volumes by 1.6% on average. Its competing phases and elements may have used any of our builds. Put on one zero, their energies agreed within 0.13 meV per atom in nine of ten, but about one magnetic run in fifty ended in another state."}, "notes": ["A learned potential took the relaxation's first steps, and DFT finished it. No distortion of lower symmetry was looked for, except any that an order of spins or orbitals brings, so the crystal may be unstable against one.", "The hull is built from a list of measured and predicted phases of these elements, in the same method. Most of those were relaxed by a learned potential and then loosely by DFT, which in a few left the potential's cell as it was.", "A label such as S1 counts that element's sites, in the structure's order.", "The formation energy is relative to bcc Na, double hcp La, diamond Ge and orthorhombic S₈.", "Our list of phases has no other structure of this formula, so none was compared.", "The gap in r²SCAN is typically 20 to 30% too narrow, by our tests."], "structure": {"cell": {"a": 10.472, "c": 5.888}, "sites": [["Na", "2a", 0, 0, 0], ["La", "6c", 0.1247, 0.3599, 0.2655], ["Ge", "2b", "1/3", "2/3", 0.8506], ["S", "2b", "1/3", "2/3", 0.4795], ["S", "6c", 0.0878, 0.2546, 0.7486], ["S", "6c", 0.1109, 0.5897, 0.0003]], "relaxed_in": "r²SCAN", "before_relaxation": {"source": "a guess, made by putting other elements into another crystal's structure, and relaxing or resizing it with learned potentials", "space_group": "P6_3", "cell": {"a": 10.499, "c": 5.863}, "sites": [["Na", "2a", 0, 0, 0], ["La", "6c", 0.1217, 0.3592, 0.2646], ["Ge", "2b", "1/3", "2/3", 0.8496], ["S", "2b", "1/3", "2/3", 0.4775], ["S", "6c", 0.0858, 0.2544, 0.7483], ["S", "6c", 0.1121, 0.5916, 0.0011]]}}, "values": {"formation_energy_eV_per_atom": -1.901, "energy_above_hull_meV_per_atom": 0, "cohesive_energy_eV_per_atom": 5.02, "band_gap_eV": 2.42, "gap_is_direct": false, "least_direct_gap_eV": 2.62, "density_g_per_cm3": 4.38, "volume_Å3_per_atom": 23.3, "magnetic_order": "none", "dimensions_of_bonding": 3, "is_polar": true, "nearest_neighbours_Å": {"Ge–S": 2.19, "Na–S": 2.76, "La–S": 2.93}, "neighbours": {"Na": "6 S (3 at 2.76 and 3 at 2.77 Å) [NaS₆ octahedron, angles 86 to 95°]", "La": "8 S at 2.93 to 3.19 Å", "Ge": "4 S (1 at 2.19 and 3 at 2.23 Å) [GeS₄ tetrahedron, angles 105 to 113°]", "S1": "1 Ge at 2.19 Å and 3 La at 3.11 Å", "S2": "2 Na at 2.76 and 2.77 Å and 4 La at 2.95 to 3.19 Å", "S3": "1 Ge at 2.23 Å and 3 La (1 at 2.93, 1 at 3.03 and 1 at 3.10 Å)"}, "shortest_distances_of_other_pairs_Å": {"Na–Na": 2.94, "Na–La": 3.59, "La–Ge": 3.75}, "lowest_mixture_of_other_formulas": [{"formula": "La2GeS5", "space_group": "P2_1/c", "share_of_atoms": 0.444, "formation_energy_eV_per_atom": -1.771, "structure_is_from": "the Materials Project"}, {"formula": "NaLa5S8", "space_group": "I-4", "share_of_atoms": 0.389, "formation_energy_eV_per_atom": -2.414, "structure_is_by_analogy": true}, {"formula": "Na2GeS3", "space_group": "P2_1/c", "share_of_atoms": 0.167, "formation_energy_eV_per_atom": -1.001, "structure_is_from": "the Materials Project"}], "energy_above_that_mixture_meV_per_atom": -8}, "notes_on_the_results": {"notes": ["Through its 6 S, Na shares faces with 2 Na and 6 La, and corners with 6 La. Through its 8 S, La shares faces with 2 Na and 2 La, edges with 4 La and 1 Ge, and corners with 2 Na, 6 La and 2 Ge. Through its 4 S, Ge shares edges with 3 La, and corners with 6 La.", "The relaxed crystal is itself among the listed phases, one built by analogy with a form of La₃AgGeS₇.", "No moments survive from a start with parallel spins.", "The band gap is indirect, from Γ to K. The least direct gap lies at M."]}, "run_times": {"relaxation_and_ground_state": ["The learned potential PET-MAD, first guess at the structure, which DFT may not use (24 atoms): 12 s on 4 vCPUs (Intel Xeon).", "r²SCAN single point (24 atoms, 36 k-points, spin-polarised): 70 s on 4 vCPUs (Intel Xeon).", "r²SCAN single point (24 atoms, 112 k-points): 23 s on 16 vCPUs (Intel Xeon).", "r²SCAN relaxation (24 atoms, 36 k-points, 5 steps): 25 s on 16 vCPUs (Intel Xeon).", "r²SCAN single point with band energies, 2 runs (24 atoms, 36 k-points): 16 s (bands at 16 k-points) and 33 s (bands at 36 k-points) on 16 vCPUs (Intel Xeon).", "Together these used 31 vCPU-minutes."]}}